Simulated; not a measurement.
{"material": "amorphous SiO₂/largely crystalline HfO₂ with an oxide layer of 75% B and 25% Sn", "family": "dipole layers between amorphous silica and largely crystalline hafnia", "design": {"dopant": "Sn", "codopant": "B", "share": 75}, "added_cations_1e14_per_cm2": {"B": 5.44, "Sn": 1.81}, "method": "Learned potentials made this structure. NEP89 quenched the two films, and PET-MAD relaxed them, and then, with every mass set to 25 u, melted the middle of the stack at 5000 K, held it at 3200 K for 4.5 ps, cooled it to 1400 K in 9 ps and then to 100 K, and relaxed it. r²SCAN at 500 eV (PAW, Γ point, dipole correction) then relaxed it for up to 12 steps, towards 0.12 eV/Å. Atoms tagged 0 stayed where the potentials put them, and those tagged 2 moved as one body. The undoped stacks' and crystalline oxides' values were calculated beforehand in the DFT code, with the same PAW files. A threshold shift is the vacuum step of a blank, which is the same stack with a layer of HfO₂, less this stack's.", "check_against_measurements": "This method missed its check: for six elements, differences between mean shifts were 0.32 V off, where 0.25 was allowed and predicting no change gives 0.44. That supports a large change's direction, and not its size. The other quantities are unchecked. No measured shift was compared for B. No measured shift was compared for Sn.", "limits": "There is no silicon channel, gate metal or fixed charge, and the layer was put at the interface by hand. The potentials have no explicit long-range electrostatics. PET-MAD's energies favour large dipoles more than r²SCAN's do, so it probably exaggerates differences between layers. The slab's free faces can set its gap. The melt's height is fixed by an assumed volume for each oxide, which the added thickness mostly repeats.", "note": "This is one small glass. Its step scatters from glass to glass by 0.6 to 1.2 V, depending on the layer, so only the mean of many is a prediction. A state's shares are as the DFT code divides it among the atoms, and another division would give other shares.", "zero_of_the_shifts": "The blank only adds HfO₂ to HfO₂, which should shift nothing, yet its vacuum step lies 0.26 ± 0.05 V from that of the stack with no layer, for an unknown cause. So the zero of these shifts is unsure by about that much, and those from the blank were mostly more negative than the measured ones. This layer's mean shift is negative from the blank and positive from the stack with no layer, so the calculation doesn't show which way it moves a threshold.", "threshold_shift_of_all_cells_V": {"mean": -0.013, "standard_error": 0.08, "cells": 111, "mean_from_the_stack_with_no_layer": 0.24}, "r2SCAN": {"vacuum_step_hafnia_less_silica_eV": -2.154, "slab_gap_eV": 3.954, "highest_filled_state_shares": {"O": 0.93, "Si": 0.0, "Hf": 0.07, "B": 0.0, "Sn": 0.0}, "lowest_empty_state_shares": {"O": 0.51, "Si": 0.03, "Hf": 0.15, "B": 0.03, "Sn": 0.28}, "threshold_shift_V": 0.61, "largest_force_left_eV_per_angstrom": 0.071, "dopants": {"B": {"effective_coordination_number": 3.06, "oxygen_bond_angstrom": 1.381, "share_of_its_oxygens_on_Si": 0.33, "share_of_its_oxygens_on_Hf": 0.56}, "Sn": {"effective_coordination_number": 4.31, "oxygen_bond_angstrom": 1.978, "share_of_its_oxygens_on_Si": 0.44, "share_of_its_oxygens_on_Hf": 0.22}}, "Si_O_Si_bridges": 42, "oxygens_on_one_Si": 12, "O_O_bonds": 0}, "structure_from_the_learned_potentials": {"cell_angstrom": [10.5, 10.5, 29.0], "elements": "O Si Si Si O O O Si O O O O O O O Si O O Si Si O O Si O O Si O O Si O Si O Si O Si O O O Si O O O O O Si Si O O O Si O O O O Si O O Si O O O O O Si O Si O Si Si Si O O O O O Hf O Hf O O Hf Hf Hf Hf Hf O O O Hf O O O O Hf O Hf O O O O O O O O O O O O O Hf O Hf Hf O Hf Hf O O O O Hf Hf O O O Hf O O Hf O Hf Hf Hf O O O Hf O O O O Hf O O O B O O B Sn B B O O B O O O O B Sn O O O O", "tags": "111010100110101011000100100011101000011111101111011010101000010100111010111121111111212121222221221212221222122122211111211122211122221122122121111111111111111111111", "positions_angstrom": [[3.681, 7.378, 11.457], [5.931, 9.411, 10.319], [3.119, 8.724, 10.747], [6.634, 8.382, 7.541], [9.299, 4.152, 13.399], [3.826, 2.789, 8.856], [6.452, 0.309, 10.979], [9.465, 2.589, 8.309], [0.504, 2.255, 7.845], [8.666, 7.029, 13.1], [1.795, 8.343, 9.869], [0.215, 10.23, 7.803], [3.334, 1.807, 11.291], [9.564, 5.928, 6.122], [7.328, 2.237, 12.637], [0.152, 10.073, 6.167], [0.855, 3.298, 10.513], [7.828, 4.335, 11.167], [8.408, 1.641, 5.872], [4.251, 2.934, 7.317], [5.741, 6.997, 7.543], [2.518, 1.034, 13.792], [5.97, 5.375, 7.464], [7.142, 5.053, 6.4], [5.71, 5.809, 11.262], [5.689, 0.572, 6.134], [8.088, 7.968, 6.998], [10.138, 7.206, 8.432], [0.131, 1.892, 10.812], [1.137, 4.653, 12.655], [6.365, 4.582, 10.492], [8.391, 1.663, 7.507], [3.917, 3.042, 10.448], [6.766, 9.087, 8.983], [2.854, 0.858, 6.18], [1.548, 0.157, 5.508], [4.211, 0.313, 5.464], [1.072, 0.795, 10.029], [0.531, 7.284, 9.783], [5.289, 7.004, 13.637], [5.482, 3.258, 10.8], [9.059, 9.507, 12.356], [3.146, 4.39, 10.902], [4.683, 4.481, 7.017], [9.694, 8.021, 12.355], [3.419, 0.737, 12.507], [4.962, 0.814, 13.035], [9.293, 2.102, 9.867], [3.076, 2.492, 6.255], [6.192, 4.34, 15.139], [1.121, 5.846, 10.193], [6.43, 4.784, 8.9], [9.874, 7.673, 10.822], [9.149, 4.119, 7.913], [5.186, 7.115, 12.03], [2.651, 0.53, 7.79], [4.352, 9.36, 9.866], [9.586, 7.378, 6.899], [9.504, 0.503, 5.474], [8.792, 3.213, 5.473], [6.974, 1.133, 5.284], [6.974, 4.628, 13.696], [6.045, 9.573, 6.628], [7.91, 3.72, 12.654], [5.433, 1.809, 7.171], [8.686, 4.574, 6.419], [10.394, 1.542, 12.355], [6.488, 0.842, 12.52], [1.552, 4.603, 11.114], [1.196, 0.878, 8.424], [7.334, 10.462, 13.606], [10.424, 8.464, 6.001], [0.838, 0.582, 16.213], [9.404, 9.965, 18.035], [0.84, 5.172, 19.217], [8.677, 6.535, 17.844], [10.142, 1.305, 21.901], [1.965, 6.614, 18.3], [1.125, 10.41, 19.492], [4.624, 4.617, 15.077], [3.09, 3.788, 19.499], [10.149, 3.733, 19.589], [10.324, 8.929, 19.598], [6.642, 8.778, 19.575], [6.642, 5.084, 23.29], [1.415, 2.634, 20.088], [4.893, 9.036, 23.654], [1.719, 5.727, 16.475], [4.893, 7.668, 22.184], [2.699, 8.411, 17.907], [3.138, 3.834, 21.704], [6.642, 6.552, 21.895], [10.145, 3.833, 21.707], [10.141, 5.082, 23.293], [3.14, 1.304, 21.899], [8.371, 1.214, 18.362], [4.889, 3.787, 23.654], [1.394, 9.033, 23.656], [7.776, 1.104, 16.453], [10.141, 6.552, 21.9], [6.392, 2.775, 15.465], [1.394, 3.786, 23.666], [1.391, 0.975, 23.716], [8.392, 0.979, 23.715], [0.639, 8.018, 13.083], [8.388, 6.231, 23.713], [6.649, 3.831, 21.707], [4.893, 0.977, 23.708], [3.409, 5.656, 19.151], [4.892, 2.418, 22.183], [6.649, 9.081, 21.701], [10.037, 9.25, 16.189], [1.391, 7.667, 22.181], [1.391, 6.229, 23.714], [8.392, 7.67, 22.182], [3.051, 9.418, 19.506], [7.146, 5.356, 16.017], [1.453, 7.833, 20.092], [5.85, 5.342, 18.427], [0.674, 3.241, 14.625], [10.142, 10.33, 23.287], [1.617, 1.38, 17.991], [6.937, 0.099, 19.184], [6.937, 2.748, 17.814], [3.144, 6.553, 21.899], [6.644, 10.333, 23.286], [10.144, 9.082, 21.7], [8.481, 5.022, 19.167], [6.659, 3.883, 19.487], [4.911, 2.985, 20.003], [1.391, 2.42, 22.19], [8.394, 2.422, 22.188], [3.141, 10.329, 23.286], [8.397, 3.787, 23.665], [10.377, 7.618, 17.991], [8.774, 7.632, 15.898], [3.141, 5.082, 23.291], [6.646, 1.304, 21.896], [4.705, 6.846, 16.867], [4.894, 6.23, 23.716], [8.395, 9.036, 23.657], [8.65, 5.916, 14.677], [3.141, 9.081, 21.699], [4.803, 8.279, 20.012], [8.468, 7.898, 19.956], [0.507, 5.461, 15.978], [6.133, 8.33, 11.51], [3.385, 0.565, 18.565], [1.399, 7.813, 14.202], [4.019, 6.473, 15.066], [8.627, 10.129, 13.469], [0.333, 4.277, 13.734], [10.143, 2.265, 18.191], [1.044, 8.329, 15.408], [6.991, 2.194, 16.521], [9.794, 5.28, 16.645], [9.557, 10.375, 14.502], [2.571, 3.052, 17.757], [2.563, 7.145, 14.031], [5.716, 6.482, 17.698], [0.655, 1.326, 14.261], [6.76, 7.447, 17.947], [0.228, 5.56, 14.603], [2.898, 9.812, 11.93], [8.3, 2.559, 20.054]]}, "structure_after_r2SCAN": {"cell_angstrom": [10.5, 10.5, 29.0], "elements": "O Si Si Si O O O Si O O O O O O O Si O O Si Si O O Si O O Si O O Si O Si O Si O Si O O O Si O O O O O Si Si O O O Si O O O O Si O O Si O O O O O Si O Si O Si Si Si O O O O O Hf O Hf O O Hf Hf Hf Hf Hf O O O Hf O O O O Hf O Hf O O O O O O O O O O O O O Hf O Hf Hf O Hf Hf O O O O Hf Hf O O O Hf O O Hf O Hf Hf Hf O O O Hf O O O O Hf O O O B O O B Sn B B O O B O O O O B Sn O O O O", "tags": "111010100110101011000100100011101000011111101111011010101000010100111010111121111111212121222221221212221222122122211111211122211122221122122121111111111111111111111", "positions_angstrom": [[3.677, 7.538, 11.401], [5.931, 9.556, 10.276], [3.121, 8.876, 10.67], [6.634, 8.382, 7.541], [9.264, 4.301, 13.28], [3.826, 2.789, 8.856], [6.417, 0.474, 10.929], [9.465, 2.589, 8.309], [0.504, 2.255, 7.845], [8.706, 7.225, 12.876], [1.848, 8.439, 9.747], [0.215, 10.23, 7.803], [3.166, 2.045, 11.351], [9.564, 5.928, 6.122], [7.262, 2.363, 12.656], [0.152, 10.073, 6.167], [0.735, 3.454, 10.463], [7.772, 4.414, 11.119], [8.408, 1.641, 5.872], [4.251, 2.934, 7.317], [5.741, 6.997, 7.543], [2.4, 1.077, 13.799], [5.97, 5.375, 7.464], [7.142, 5.053, 6.4], [5.727, 5.992, 11.204], [5.689, 0.572, 6.134], [8.088, 7.968, 6.998], [10.138, 7.206, 8.432], [0.113, 1.996, 10.791], [1.21, 4.601, 12.687], [6.305, 4.691, 10.487], [8.391, 1.663, 7.507], [3.822, 3.184, 10.424], [6.766, 9.087, 8.983], [2.854, 0.858, 6.18], [1.548, 0.157, 5.508], [4.211, 0.313, 5.464], [1.071, 0.889, 10.033], [0.511, 7.476, 9.764], [5.248, 7.191, 13.589], [5.36, 3.43, 10.871], [8.917, 9.78, 12.329], [3.035, 4.573, 10.716], [4.683, 4.481, 7.017], [9.66, 8.358, 12.227], [3.299, 0.888, 12.48], [4.852, 0.987, 12.965], [9.264, 2.117, 9.864], [3.076, 2.492, 6.255], [6.083, 4.631, 15.032], [0.926, 6.076, 10.439], [6.43, 4.784, 8.9], [9.894, 8.178, 10.676], [9.149, 4.119, 7.913], [5.175, 7.288, 11.974], [2.651, 0.53, 7.79], [4.359, 9.521, 9.813], [9.586, 7.378, 6.899], [9.504, 0.503, 5.474], [8.792, 3.213, 5.473], [6.974, 1.133, 5.284], [6.945, 4.828, 13.615], [6.045, 9.573, 6.628], [7.865, 3.832, 12.605], [5.433, 1.809, 7.171], [8.686, 4.574, 6.419], [10.387, 1.688, 12.347], [6.384, 0.987, 12.48], [1.465, 4.725, 11.107], [1.196, 0.878, 8.424], [7.151, 10.587, 13.606], [10.424, 8.464, 6.001], [0.619, 0.757, 16.223], [9.046, 10.16, 17.97], [0.608, 5.297, 19.219], [8.279, 6.627, 17.541], [9.725, 1.58, 21.875], [1.591, 6.836, 18.243], [0.709, 10.591, 19.46], [4.514, 4.896, 14.969], [2.645, 4.109, 19.476], [9.769, 3.95, 19.554], [9.895, 9.102, 19.556], [6.261, 9.024, 19.545], [6.225, 5.359, 23.263], [1.016, 2.832, 20.069], [4.476, 9.311, 23.628], [1.51, 5.919, 16.424], [4.477, 7.943, 22.157], [2.28, 8.641, 17.869], [2.721, 4.109, 21.677], [6.225, 6.827, 21.869], [9.728, 4.109, 21.68], [9.725, 5.358, 23.266], [2.723, 1.58, 21.872], [8.024, 1.414, 18.308], [4.472, 4.062, 23.628], [0.978, 9.308, 23.629], [7.441, 1.303, 16.409], [9.724, 6.828, 21.873], [6.256, 3.074, 15.368], [0.977, 4.061, 23.64], [0.974, 1.251, 23.69], [7.975, 1.254, 23.689], [0.577, 8.387, 13.002], [7.971, 6.506, 23.687], [6.232, 4.107, 21.68], [4.476, 1.252, 23.682], [3.096, 5.951, 19.059], [4.476, 2.693, 22.156], [6.232, 9.356, 21.674], [9.822, 9.409, 16.17], [0.974, 7.943, 22.154], [0.974, 6.504, 23.687], [7.976, 7.945, 22.155], [2.637, 9.618, 19.49], [7.028, 5.662, 15.91], [1.03, 8.026, 20.055], [5.555, 5.586, 18.296], [0.5, 3.378, 14.667], [9.725, 10.605, 23.26], [1.284, 1.6, 18.024], [6.6, 0.339, 19.176], [6.586, 2.965, 17.749], [2.727, 6.829, 21.873], [6.227, 10.608, 23.259], [9.727, 9.357, 21.673], [8.176, 5.235, 18.991], [6.266, 4.101, 19.404], [4.509, 3.303, 19.957], [0.974, 2.696, 22.164], [7.977, 2.697, 22.162], [2.724, 10.604, 23.259], [7.98, 4.063, 23.638], [9.937, 7.757, 17.939], [8.575, 7.85, 15.681], [2.724, 5.357, 23.264], [6.229, 1.579, 21.869], [4.447, 7.17, 16.779], [4.477, 6.505, 23.69], [7.978, 9.311, 23.63], [8.583, 6.135, 14.45], [2.724, 9.356, 21.672], [4.415, 8.52, 19.98], [8.049, 8.211, 20.032], [0.343, 5.642, 15.85], [6.112, 8.522, 11.512], [3.023, 0.775, 18.611], [1.28, 8.111, 14.142], [3.893, 6.745, 14.964], [8.461, 10.319, 13.474], [0.275, 4.379, 13.696], [9.778, 2.482, 18.168], [0.837, 8.509, 15.36], [6.71, 2.43, 16.453], [9.594, 5.468, 16.442], [9.377, 10.575, 14.508], [2.246, 3.266, 17.763], [2.471, 7.486, 13.957], [5.414, 6.766, 17.637], [0.554, 1.472, 14.263], [6.466, 7.706, 17.9], [0.158, 5.738, 14.458], [2.845, 9.973, 11.833], [7.903, 2.814, 20.013]]}, "run_times": ["melt and quench of 2 cells with the learned potential PET-MAD, 64 runs (165 atoms): 3,891 to 7,274 s each on 4 vCPUs (AMD EPYC).", "r²SCAN relaxation, 127 runs (165 atoms): 132 to 909 s each on 16 vCPUs (AMD EPYC, Intel Xeon).", "HSE06 single point, 4 runs (165 atoms): 714 to 772 s each on 16 vCPUs (Intel Xeon)."]}